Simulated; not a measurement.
{"formula": "NbMoTe4", "space_group": "C2/m", "property": "Bader charges", "method": {"name": "r²SCAN+rVV10, with Bader's analysis of the density", "program": "our DFT code", "known_error": "In our tests on over 100 crystals, our DFT code's and VASP's mean charges of an element differed by 0.01 e in the median, and by about 0.3 e at most, in perchlorates, where our DFT code's match a calculation with all the electrons."}, "notes": ["A Bader charge is not an oxidation state: in a salt it's usually smaller, and in an alloy it also counts how the atoms share the space.", "Our own script averages the atoms' charges, and gives any maximum of the density on a bond between two like atoms of a non-metal or metalloid to those atoms.", "Electrons between the atoms, as in an electride, count as an atom's unless the density has a maximum there.", "The values leave out spin–orbit coupling."], "caution": "The crystal's structure or ground state is in some doubt; see the notes after the results.", "values": {"mean_charges_e": {"Nb": 1.23, "Mo": 0.76, "Te": -0.5}, "mean_basin_volumes_Å3": {"Nb": 15.3, "Mo": 16.4, "Te": 32.6}}, "structure": {"cell": {"a": 14.328, "b": 3.635, "c": 6.287, "beta": 98.36}, "sites": [["Nb", "2a", 0, 0, 0], ["Mo", "2d", 0, 0.5, 0.5], ["Te", "4i", 0.1281, 0, 0.3783], ["Te", "4i", 0.3711, 0, 0.1284]], "relaxed_in": "r²SCAN+rVV10", "starting_structure": "a calculated one from the Alexandria database"}, "ground_state": {"method": "r²SCAN+rVV10", "program": "our DFT code", "energy_above_hull_meV_per_atom": 96, "magnetic_order": "antiferromagnetic"}, "notes_on_the_results": {"notes": ["The remaining notes are on the crystal's structure and ground state.", "Another structure of this formula, one built by analogy with a form of NbMoS₄, in space group Pm, lies 86 meV per atom below the crystal.", "Only some starts reach its moments, and DFT often gives such a metal moments that the real one lacks, so this one's may not be real."]}, "run_times": {"this_property": ["Our DFT code, r²SCAN+rVV10 single point with Bader charges (12 atoms, 280 k-points, spin-polarised): 1.8 min on 16 vCPUs (Intel Xeon)."]}}